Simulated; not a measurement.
{"formula": "Sc2Ag", "space_group": "Pnma", "property": "electric field gradients and quadrupole couplings", "method": {"name": "r²SCAN", "program": "dft", "known_error": "In our tests on 74 crystals, 83 quadrupole couplings of various elements lay typically 10% from the measured ones, and within 25% four times in five, though small ones can be far off."}, "notes": ["The gradients are for atoms at rest. Vzz is the tensor's principal value of largest size. A coupling is the size of eQVzz/h, for the isotope's tabulated quadrupole moment Q (Stone, IAEA, INDC(NDS)-0833, 2021). A site's number counts its element's sites in the structure's order."], "caution": "Some of these results are doubtful; see the notes after them.", "values": {"sites": {"Sc1": {"Vzz_1e21_V_per_m2": -1.64, "asymmetry": 0.42, "Vzz_axis": "along a", "isotope": "45Sc", "quadrupole_coupling_size_MHz": 8.72, "highest_NQR_line_MHz": 1.83}, "Sc2": {"Vzz_1e21_V_per_m2": 1.62, "asymmetry": 0.42, "Vzz_axis": "towards a neighbouring Ag", "isotope": "45Sc", "quadrupole_coupling_size_MHz": 8.64, "highest_NQR_line_MHz": 1.82}, "Ag": {"Vzz_1e21_V_per_m2": -7.18, "asymmetry": 0.93}}}, "structure": {"cell": {"a": 6.442, "b": 4.773, "c": 8.472}, "sites": [["Sc", "4c", 0.0188, 0.25, 0.1928], ["Sc", "4c", 0.1574, 0.25, 0.5763], ["Ag", "4c", 0.2348, 0.25, 0.9003]], "relaxed_in": "r²SCAN", "starting_structure": "a calculated one from the Open Quantum Materials Database"}, "ground_state": {"method": "r²SCAN", "program": "dft", "energy_above_hull_meV_per_atom": 0, "magnetic_order": "none"}, "notes_on_the_results": {"notes": ["At Ag, a coarser mesh of k-points may change the gradient by up to a quarter, or by 0.04 × 10²¹ V/m² where it is small.", "Where the asymmetry is near 1, Vzz's sign and axis say little."]}, "run_times": {"this_property": ["r²SCAN single point with electric field gradients, 2 runs (12 atoms): 12 s (360 k-points) and 17 s (756 k-points) on 16 vCPUs (AMD EPYC)."]}}